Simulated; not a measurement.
{"formula": "Cs2Cu3ZrF12", "space_group": "P2_1/m", "property": "Bader charges", "method": {"name": "r²SCAN+U (U = 3 eV on Cu), with Bader's analysis of the density", "program": "our DFT code", "known_error": "In our tests on over 100 crystals, our DFT code's and VASP's mean charges of an element differed by 0.01 e in the median, and by about 0.3 e at most, in perchlorates, where our DFT code's match a calculation with all the electrons."}, "notes": ["A Bader charge is not an oxidation state: in a salt it's usually smaller, and in an alloy it also counts how the atoms share the space.", "Our own script averages the atoms' charges, and gives any maximum of the density on a bond between two like atoms of a non-metal or metalloid to those atoms.", "The remaining notes are on the crystal's structure and ground state.", "In our tests on five chlorides and bromides, the gap in r²SCAN with a U was up to 1.5 eV too narrow. We have tested no fluoride, whose gap may be several eV too narrow.", "r²SCAN+U can choose the wrong magnetic order, or give one to a crystal that really has none."], "caution": "The crystal's structure or ground state is in some doubt; see the notes after the results.", "values": {"mean_charges_e": {"Cs": 0.94, "Cu": 1.46, "Zr": 2.87, "F": -0.76}, "mean_basin_volumes_Å3": {"Cs": 36.2, "Cu": 9.1, "Zr": 9.6, "F": 14.4}}, "structure": {"cell": {"a": 7.748, "b": 7.141, "c": 10.269, "beta": 94.09}, "sites": [["Cs", "2e", 0.0145, 0.25, 0.6501], ["Cs", "2e", 0.5574, 0.25, 0.8758], ["Cu", "2a", 0, 0, 0], ["Cu", "2d", 0.5, 0, 0.5], ["Cu", "2e", 0.2172, 0.25, 0.2721], ["Zr", "2e", 0.7024, 0.25, 0.2605], ["F", "2e", 0.0166, 0.25, 0.9404], ["F", "2e", 0.4616, 0.25, 0.1728], ["F", "2e", 0.6041, 0.25, 0.4638], ["F", "2e", 0.9405, 0.25, 0.3538], ["F", "4f", 0.1426, 0.0491, 0.1587], ["F", "4f", 0.2304, 0.5728, 0.8828], ["F", "4f", 0.2956, 0.0587, 0.3964], ["F", "4f", 0.3524, 0.0195, 0.6726]], "relaxed_in": "r²SCAN+U (U = 3 eV on Cu)", "starting_structure": "a measured one from the Crystallography Open Database"}, "ground_state": {"method": "r²SCAN+U", "program": "our DFT code", "energy_above_hull_meV_per_atom": 0, "magnetic_order": "ferrimagnetic", "kind_of_order_is_decided_in_this_method": false}, "notes_on_the_results": {"notes": ["The remaining notes are on the crystal's structure and ground state.", "The magnetic order is undecided, since the lowest states are too close to rank with confidence. Its opposed Cu moments are equal, as in an antiferromagnet, and it counts as ferrimagnetic only because no symmetry relates their sites.", "In its magnetic order, a distortion shifts atoms by up to 0.01 Å, which is averaged out in the structure that is given."]}, "run_times": {"this_property": ["Our DFT code, r²SCAN+U single point with Bader charges (36 atoms, 96 k-points, spin-polarised): 2.4 min on 16 vCPUs (AMD EPYC)."]}}